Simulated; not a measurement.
{"title": "La dissolved in Ni₂Al₃", "series": ["Guests in Ni₂Al₃, on the Al site", "Guests in Ni₂Al₃, on the Ni site", "La in intermetallic compounds, on a host atom's site"], "method": "Plane-wave PAW DFT in our DFT code, in a neutral periodic cell of the ideal crystal, of fixed size, at 0 K, with no zero-point energy or spin–orbit coupling. The learned potential PET-MAD-S 1.6 proposed starting structures, and gives none of the values. r²SCAN relaxed them with quicker settings: a 2×2×2 k-mesh, a smearing of 0.2 eV, coarser grids, larger cores for a host's late metals, and plane waves that fade out around 390 eV. r²SCAN's energies are single points at those structures, on a 6×6×6 mesh (interpolated from a coarser one) with that cutoff at 510 eV and a search for lower electronic and magnetic states, and are extrapolated from a smearing of 0.1 eV to none. PBEsol, RPBE and optB86b-vdW gave single points on the coarse mesh, with spin only where r²SCAN has moments and with those structures stretched to each one's own lattice, and take r²SCAN's correction for the mesh.", "definitions": "A solution energy is that of putting one guest atom in the crystal, and is positive where that costs energy. The guest comes from double hexagonal close-packed La. A removed host atom goes to a reservoir at either of two limits. Each is where the host meets that pure element (face-centred cubic Ni; face-centred cubic Al) or, if that comes first, where the other element's vacancies cost nothing. Each method has its own limits, which are named as in r²SCAN. These are outer bounds, which ignore antisites, the host's other compounds and any that the guest would form. A relaxation volume is by how much the defect would swell the crystal at a fixed shape (which the bulk modulus also assumes), from the cell's pressure. The strain energy is roughly what that swelling would take off the solution energy, and hasn't been taken off. A route's highest saddle includes the making of any vacancy, and so is its activation energy in equilibrium, along its easiest direction. Routes and sites that aren't listed aren't compared, and may be lower.", "known_errors": "These solution energies haven't been checked against measurements. In compounds, activation energies were on average 51% off the measured ones, and 9 of 10 were too high. That misses our mark for the values. In tests, a final mesh 1.6 times as dense moved 9 solution energies by 0.03 eV on average (0.9% of their size, and 0.06 eV at most). Cells of twice the size moved 15 solution energies by 0.05 eV on average (1.4% of their size, and 0.19 eV at most). VASP in our DFT code's place moved 9 solution energies by 0.01 eV on average (0.3% of their size, and 0.03 eV at most).", "doubts": ["Some of these results are doubtful; see the notes after them."], "host": {"name": "Ni₂Al₃", "structure": "Ni₂Al₃ type", "space_group": "P-3m1 (164)", "r²SCAN lattice constants, Å": [4.005, 4.005, 4.869], "r²SCAN bulk modulus, GPa": 145, "supercell": "90 sites, at least 11.96 Å from their images", "formation energy, eV per atom": {"r²SCAN": -0.64, "PBEsol": -0.62, "RPBE": -0.6, "optB86b-vdW": -0.62}, "r²SCAN mean Bader charges, e": {"Ni": -2.75, "Al": 1.83}, "r²SCAN chemical potentials, in eV from the pure elements'": {"Ni-rich": {"Ni": 0.0, "Al": -1.06}, "Al-rich": {"Ni": -1.6, "Al": 0.0}}}, "sites": {"on the Ni site": {"solution energy, eV": {"against pure Ni": {"r²SCAN": 3.14, "PBEsol": 2.97, "RPBE": 2.72, "optB86b-vdW": 2.96}, "Ni-rich": {"r²SCAN": 3.14, "PBEsol": 2.97, "RPBE": 2.72, "optB86b-vdW": 2.96}, "Al-rich": {"r²SCAN": 1.54, "PBEsol": 1.41, "RPBE": 1.23, "optB86b-vdW": 1.42}}, "agreement": "r²SCAN, PBEsol, RPBE and optB86b-vdW put its value against pure Ni from 2.72 to 3.14 eV, a spread of 13% of r²SCAN's value.", "in r²SCAN": {"guest's nearest atoms' distances, Å": {"Ni": [2.74, 3.16, 3.45, 3.45, 3.55, 3.55, 3.56], "Al": [3.05, 3.11, 3.13, 3.13, 3.15, 3.15, 3.46, 3.46]}, "guest's moment, μB": 0.0, "relaxation volume, Å³": 15.3, "those distances in the perfect crystal, Å": {"Al": [2.42, 2.42, 2.42, 2.42, 2.44, 2.52, 2.52, 2.52], "Ni": [2.72, 2.72, 2.72]}, "guest's distance from the site, Å": 1.55, "largest move of a host atom, Å": 2.2, "strain energy of the fixed cell, eV": 0.09, "atoms around the guest (x y z from it, Å)": "Ni -1.47 -0.85 2.15; Al 2.56 1.48 0.75; Al -2.69 -1.56 0.04; Al 0.68 -1.99 -2.31; Al -1.39 1.59 -2.31; Al 0.71 3.05 -0.33; Al 3.00 -0.92 -0.33; Ni -1.34 -0.77 -2.76; Ni 0.77 2.66 2.05; Ni 2.69 -0.66 2.05; Al -1.32 1.53 2.81; Al 0.67 -1.91 2.81"}}, "on the Al site": {"solution energy, eV": {"against pure Al": {"r²SCAN": 2.73, "PBEsol": 2.45, "RPBE": 2.36, "optB86b-vdW": 2.44}, "Ni-rich": {"r²SCAN": 1.66, "PBEsol": 1.41, "RPBE": 1.37, "optB86b-vdW": 1.41}, "Al-rich": {"r²SCAN": 2.73, "PBEsol": 2.45, "RPBE": 2.36, "optB86b-vdW": 2.44}}, "agreement": "r²SCAN, PBEsol, RPBE and optB86b-vdW put its value against pure Al from 2.36 to 2.73 eV, a spread of 14% of r²SCAN's value.", "in r²SCAN": {"guest's nearest atoms' distances, Å": {"Ni": [2.33, 2.74, 2.74, 2.74, 2.76], "Al": [2.98, 2.98, 2.98]}, "guest's Bader charge, e": 1.05, "guest's Bader volume, Å³": 20.4, "guest's moment, μB": 0.0, "relaxation volume, Å³": 18.4, "those distances in the perfect crystal, Å": {"Ni": [2.42, 2.44, 2.52, 2.52, 2.52], "Al": [2.73, 2.73, 2.73, 2.88, 2.88, 2.88]}, "guest's distance from the site, Å": 0.32, "largest move of a host atom, Å": 0.44, "strain energy of the fixed cell, eV": 0.13, "atoms around the guest (x y z from it, Å)": "Ni 0.00 0.00 2.33; Ni -2.08 1.20 -1.32; Ni 2.08 1.20 -1.32; Ni 0.00 -2.40 -1.32; Ni 0.00 0.00 -2.76; Al -2.38 1.37 1.15; Al 2.38 1.37 1.15; Al 0.00 -2.75 1.15; Al 0.00 2.34 -2.15; Al -2.03 -1.17 -2.14; Al 2.03 -1.18 -2.14", "each Wyckoff site's energy over the lowest, with the quicker settings, eV": [["1a", 0.48], ["2d", 0.0]]}}}, "compared": {"Ni-rich": {"lowest of these sites": {"r²SCAN": "Al site", "PBEsol": "Al site", "RPBE": "Al site", "optB86b-vdW": "Al site"}, "each route's highest saddle over the guest on its lowest site, or in a pair with a vacancy where that lies lower, eV": {"by Ni vacancies": {"r²SCAN": 6.61, "PBEsol": 6.46, "RPBE": 6.13, "optB86b-vdW": 6.4}, "by Al vacancies": {"r²SCAN": 2.97, "PBEsol": 2.74, "RPBE": 2.57, "optB86b-vdW": 2.7}}, "such a pair's depth under the lowest site, with its vacancy paid for and with no clusters, eV": {"on Al sites": {"r²SCAN": 1.04, "PBEsol": 0.9, "RPBE": 1.06, "optB86b-vdW": 1.02}}, "lowest of these routes": {"r²SCAN": "by Al vacancies", "PBEsol": "by Al vacancies", "RPBE": "by Al vacancies", "optB86b-vdW": "by Al vacancies"}}, "Al-rich": {"lowest of these sites": {"r²SCAN": "Ni site", "PBEsol": "Ni site", "RPBE": "Ni site", "optB86b-vdW": "Ni site"}, "each route's highest saddle over the guest on its lowest site, or in a pair with a vacancy where that lies lower, eV": {"by Ni vacancies": {"r²SCAN": 3.28, "PBEsol": 3.02, "RPBE": 2.84, "optB86b-vdW": 2.96}, "by Al vacancies": {"r²SCAN": 4.97, "PBEsol": 4.48, "RPBE": 4.24, "optB86b-vdW": 4.39}}, "such a pair's depth under the lowest site, with its vacancy paid for and with no clusters, eV": {"on Ni sites": {"r²SCAN": 0.78, "PBEsol": 0.57, "RPBE": 0.61, "optB86b-vdW": 0.67}}, "lowest of these routes": {"r²SCAN": "by Ni vacancies", "PBEsol": "by Ni vacancies", "RPBE": "by Ni vacancies", "optB86b-vdW": "by Ni vacancies"}}}, "notes_on_the_results": {"doubts": ["The route by Ni vacancies has doubts, which its own record lists.", "The route by Al vacancies has doubts, which its own record lists."]}, "run_times": ["r²SCAN relaxation of the perfect supercell, in our DFT code (90 atoms): 26 s on 16 vCPUs (AMD EPYC).", "r²SCAN single points at the full cutoff, on the fine mesh with a search for lower electronic states, and on the coarse mesh, in our DFT code, 3 runs (90 atoms): 25 to 32 s each on one H100.", "single points in PBEsol, RPBE, optB86b-vdW, in our DFT code, 3 runs (90 atoms): 9 to 19 s each on one H100.", "relaxations of a reference crystal or molecule in each functional, in our DFT code, 8 runs (1 to 5 atoms): 6 to 34 s each on 8 vCPUs (AMD EPYC, Intel Xeon).", "a search for single sites' forms with the learned potential PET-MAD-S 1.6, which only proposes structures, 2 runs (90 atoms): 117 to 164 s each on 4 vCPUs (AMD EPYC).", "r²SCAN relaxations of one site, in our DFT code, 2 runs (90 atoms): 61 to 133 s each on 8 vCPUs (AMD EPYC 9755)."]}